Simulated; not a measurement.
{"formula": "Ti4V2C3S3", "space_group": "C2/c", "property": "plasma frequency and Fermi velocity", "method": {"name": "r²SCAN", "program": "The DFT code and BoltzTraP2 26.3.1", "known_error": "In our tests on 28 metals, its plasma frequencies missed the measured ones by 13% in the median and were mostly too high, most of all in the magnets Fe and FeSn, at 1.7 and 2.6 times the measured."}, "notes": ["BoltzTraP2 interpolated the bands from 1514 irreducible k-points. The sums over the Fermi surface are at 300 K, without spin–orbit coupling. The plasma frequency is Drude's, unscreened. All electrons are taken to have one mean free path λ, which isn't calculated. Correlations that make electrons heavier are left out.", "These are the figures of the magnetic order that is given, and can change much with that order."], "caution": "The crystal's structure or ground state is in some doubt; see the notes after the results.", "values": {"plasma_frequency_eV": 2.84, "rms_fermi_velocity_1e5_m_per_s": 3.12, "resistivity_times_mean_free_path_1e-16_ohm_m2": 19.9, "lowest_plasma_frequency_eV": 2.04, "highest_plasma_frequency_eV": 3.17, "resistivity_times_mean_free_path_along_best_axis_1e-16_ohm_m2": 16.1, "resistivity_times_mean_free_path_along_worst_axis_1e-16_ohm_m2": 35.6}, "structure": {"cell": {"a": 9.538, "b": 5.508, "c": 11.462, "beta": 106.05}, "sites": [["Ti", "8f", 0.1165, 0.0828, 0.0999], ["Ti", "8f", 0.2164, 0.0831, 0.4], ["V", "8f", 0.0534, 0.4161, 0.9092], ["C", "4c", 0.25, 0.25, 0], ["C", "8f", 0.083, 0.2508, 0.5], ["S", "4e", 0, 0.9072, 0.25], ["S", "8f", 0.1621, 0.4212, 0.2499]], "relaxed_in": "r²SCAN", "starting_structure": "a calculated one from the Open Quantum Materials Database"}, "ground_state": {"method": "r²SCAN", "program": "dft", "energy_above_hull_meV_per_atom": 36, "magnetic_order": "antiferromagnetic", "kind_of_order_is_decided_in_this_method": false}, "notes_on_the_results": {"notes": ["The plasma frequency is 3.17 eV along b, 3.16 at 2° from a and 2.04 at 2° from the normal to the ab plane, with a root mean square of 2.84. On their own k-mesh, these sums have 0.38 states per eV and atom at the Fermi level.", "The resistivity times λ is 16.1 × 10⁻¹⁶ Ω m² at 2° from a, 16.5 along b and 35.6 at 2° from the normal to the ab plane, with a harmonic mean of 19.9.", "The remaining notes are on the crystal's structure and ground state.", "The magnetic order is undecided, since the lowest states are too close to rank with confidence. Only some starts reach its moments, and DFT often gives such a metal moments that the real one lacks, so this one's may not be real."]}, "run_times": {"this_property": ["r²SCAN single point with band energies, 10 runs (24 atoms, 324 k-points, spin-polarised): from 1.9 min (bands at 85 k-points) to 3.5 min (bands at 320 k-points) on 16 vCPUs (AMD EPYC), summing to 29 min.", "BoltzTraP2, band interpolation and Boltzmann transport, 4 runs (24 atoms, 20 bands): from 6 s (85 irreducible k-points) to 21 s (1,514 irreducible k-points) on 4 vCPUs (AMD EPYC), summing to 44 s.", "Together these used 7.8 vCPU-hours."]}}